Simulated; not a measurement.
{"formula": "UCuAsN", "space_group": "P4/nmm", "property": "plasma frequency and Fermi velocity", "method": {"name": "r²SCAN", "program": "The DFT code and BoltzTraP2 26.3.1", "known_error": "In our tests on 28 metals, its plasma frequencies missed the measured ones by 13% in the median and were mostly too high, most of all in the magnets Fe and FeSn, at 1.7 and 2.6 times the measured."}, "notes": ["BoltzTraP2 interpolated the bands from 400 irreducible k-points. The sums over the Fermi surface are at 300 K, without spin–orbit coupling. The plasma frequency is Drude's, unscreened. All electrons are taken to have one mean free path λ, which isn't calculated. Correlations that make electrons heavier are left out.", "In reality an actinide's 5f bands are much changed by spin–orbit coupling and by correlation, which are left out, so these figures are only a rough guide wherever those bands reach the Fermi level.", "These are the figures of the magnetic order that is given, and can change much with that order.", "The remaining notes are on the crystal's structure and ground state.", "A partly filled 5f shell has several states in r²SCAN, and a calculation can end in one that is up to 0.1 eV per atom above the lowest, with another gap and another ranking of the magnetic orders. In our tests, r²SCAN's volumes for metals with moments on uranium ran from 4% too small to 7% too large. In our tests against measurement, r²SCAN bound U₂N₃ too strongly, by 0.12 to 0.15 eV per atom, though it had UN's formation energy right.", "DFT can miss strong correlation in the 5f bands of uranium, so the real states at the Fermi level may be quite different.", "r²SCAN can give a metal moments that are too large, or that the real one lacks, and can choose the wrong order."], "caution": "The crystal's structure or ground state is in some doubt; see the notes after the results.", "values": {"plasma_frequency_eV": 1.6, "rms_fermi_velocity_1e5_m_per_s": 2.08, "resistivity_times_mean_free_path_1e-16_ohm_m2": 47.7, "lowest_plasma_frequency_eV": 1.54, "highest_plasma_frequency_eV": 1.72, "resistivity_times_mean_free_path_along_best_axis_1e-16_ohm_m2": 39.5, "resistivity_times_mean_free_path_along_worst_axis_1e-16_ohm_m2": 53.2, "spin_polarisation_of_current_percent": 5}, "structure": {"origin_choice": 2, "cell": {"a": 3.83, "c": 8.381}, "sites": [["U", "2c", 0.25, 0.25, 0.3576], ["Cu", "2a", 0.75, 0.25, 0], ["As", "2c", 0.25, 0.25, 0.8184], ["N", "2b", 0.75, 0.25, 0.5]], "relaxed_in": "r²SCAN", "starting_structure": "a calculated one from the Alexandria database"}, "ground_state": {"method": "r²SCAN", "program": "dft", "energy_above_hull_meV_per_atom": 0, "magnetic_order": "ferromagnetic"}, "notes_on_the_results": {"notes": ["The plasma frequency is 1.54 eV in the ab plane and 1.72 along c, with a root mean square of 1.60.", "The resistivity times λ is 53.2 × 10⁻¹⁶ Ω m² in the ab plane and 39.5 along c, with a harmonic mean of 47.7.", "The mean plasma frequency is 1.16 eV for the majority spin and 1.10 eV for the minority spin, which add in squares. In these sums the two spins have 0.29 and 0.05 states per eV and atom, with root-mean-square velocities of 1.64 and 3.66 × 10⁵ m/s. With one relaxation time, the current's spin polarisation is 5%, in favour of the majority spin.", "The remaining notes are on the crystal's structure and ground state.", "The ground state's moments on uranium are the spins alone, without the orbital moments that spin–orbit coupling brings. The real moments on uranium, and their order, may be quite different, and in many such metals they vanish."]}, "run_times": {"this_property": ["r²SCAN single point with band energies, 5 runs (8 atoms, 648 k-points, spin-polarised): from 21 s (bands at 72 k-points) to 34 s (bands at 320 k-points) on 16 vCPUs (Intel Xeon), summing to 2.1 min.", "BoltzTraP2, band interpolation and Boltzmann transport, 3 runs (8 atoms, 11 bands): from 5 s (72 irreducible k-points) to 7 s (400 irreducible k-points) on 4 vCPUs (AMD EPYC), summing to 18 s.", "Together these used 36 vCPU-minutes."]}}